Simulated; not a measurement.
{"formula": "C6H12MnN8O4", "space_group": "P-1", "property": "band gap and magnetic moments under pressure", "method": {"name": "r²SCAN+rVV10, from cells of slightly less and more volume with the shape and atoms relaxed, at 0 K", "program": "dft", "known_error": "In our tests of r²SCAN on nine mostly stiff crystals without moments, the gap's dE/d ln V was on average 1.0 eV from the measured one and its dE/dP 7 meV per GPa, though a soft crystal's error per GPa can be many times that, and those tests say nothing of a magnet's slopes."}, "notes": ["Its molecules, chains or layers are only weakly bound to one another, so the modulus, and any slope per GPa, is rough.", "The remaining notes are on the crystal's structure and ground state.", "r²SCAN makes azides too stable beside N₂. So an azide can seem stable though the real one would release energy by giving off N₂.", "Without a U, the gap in r²SCAN+rVV10 of a compound with moments on an open d shell can be several times too narrow.", "r²SCAN+rVV10 can choose the wrong magnetic order, or give one to a crystal that really has none."], "caution": "Some of these results are doubtful; see the notes after them.", "values": {"gap_slope_with_pressure_meV_per_GPa": -31.8, "gap_slope_with_log_volume_eV": 0.62, "least_direct_gap_slope_with_log_volume_eV": 0.75, "log_moment_slope_with_log_volume": 0.0, "hydrostatic_bulk_modulus_GPa": 19.5}, "structure": {"cell": {"a": 5.418, "b": 8.188, "c": 7.5, "alpha": 62.84, "beta": 88.95, "gamma": 87.11}, "sites": [["Mn", "1a", 0, 0, 0], ["C", "2i", 0.1612, 0.5067, 0.3516], ["C", "2i", 0.212, 0.3966, 0.5508], ["C", "2i", 0.3227, 0.5142, 0.1875], ["O", "2i", 0.1075, 0.2774, 0.8844], ["O", "2i", 0.2807, 0.9152, 0.2263], ["N", "2i", 0.0543, 0.388, 0.697], ["N", "2i", 0.1647, 0.7962, 0.6227], ["N", "2i", 0.2099, 0.8784, 0.7086], ["N", "2i", 0.2562, 0.9608, 0.7983], ["H", "2i", 0.3828, 0.6537, 0.0966], ["H", "2i", 0.2322, 0.8823, 0.3655], ["H", "2i", 0.2205, 0.4749, 0.0896], ["H", "2i", 0.3778, 0.3088, 0.602], ["H", "2i", 0.4413, -0.0262, 0.2049], ["H", "2i", 0.4841, 0.421, 0.2489]], "relaxed_in": "r²SCAN+rVV10", "starting_structure": "a measured one from the Crystallography Open Database"}, "ground_state": {"method": "r²SCAN+rVV10", "program": "dft", "energy_above_hull_meV_per_atom": 356, "band_gap_eV": 1.14, "magnetic_order": "antiferromagnetic"}, "notes_on_the_results": {"notes": ["With 2% less and more volume (steps of 0.02 in ln V), and the shape and atoms relaxed, in the same magnetic order, the pressure changes by +0.42 and −0.36 GPa, which is a bulk modulus of 19.5 GPa. Each 1% of volume changes a by 0.35%, b by 0.44% and c by 0.24%, and the angles too.", "The r²SCAN+rVV10 gap changes by −13 meV when squeezed and by +12 meV when stretched, so dE/d ln V is 0.62 eV and dE/dP is −31.8 meV per GPa.", "The least direct gap changes by −16 meV when squeezed and by +15 meV when stretched, so its dE/d ln V is 0.75 eV and its dE/dP is −38.7 meV per GPa.", "The integral of the spin density's size, which is 0.17 μB per atom, changes by 0.00% when squeezed and by −0.01% when stretched, so d ln m/d ln V is 0.00.", "A slope of under 1 eV in the volume is within the method's error, so even its sign is unsure.", "The remaining notes are on the crystal's structure and ground state.", "The crystal's relaxation moved far from the starting structure.", "Its volume ends 5% smaller than in the measured structure from which it began. The calculation leaves out thermal and zero-point expansion."]}, "run_times": {"this_property": ["r²SCAN+rVV10 relaxation in a fixed cell, 11 runs (62 atoms, 80 k-points, spin-polarised): from 58 s (1 step) to 3.9 min (9 steps) on 16 vCPUs (AMD EPYC), summing to 29 min.", "r²SCAN+rVV10 single point with band energies, 3 runs (62 atoms, 80 k-points, spin-polarised): from 54 s to 70 s (both of those: bands at 45 k-points) on 16 vCPUs (AMD EPYC), summing to 3.1 min.", "Together these used 8.4 vCPU-hours."]}}